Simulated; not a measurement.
{"formula": "AmZrO3", "space_group": "Pnma", "property": "refractive index and optical absorption", "method": {"name": "r²SCAN by independent particles, moved to HSE06's gap, without excitons, local fields, phonons or spin–orbit coupling", "program": "dft", "known_error": "In our test on PbTe, whose gap spin–orbit coupling nearly closes, this method falsely made it a solar cell of 28% efficiency."}, "notes": ["Spin–orbit coupling, which is left out, splits a partly filled f shell, and may change the gap and this spectrum markedly.", "The onsets share the error of HSE06's gap. We have no test on such magnets, and in our tests on four magnetic dioxides of actinides HSE06 missed the measured gap by 0.3 eV on average.", "The remaining notes are on the crystal's structure and ground state.", "Nearly all the compounds of Am from which the hull is built are copies of like elements' compounds, so a missing competing phase is likelier than usual.", "A partly filled 5f shell has several states in r²SCAN, and a calculation can end in one that is up to 0.1 eV per atom above the lowest, with another gap and another ranking of the magnetic orders. In our tests against measurement, r²SCAN bound trivalent americium too weakly, by about 0.8 eV for each Am atom, and tetravalent by 0.4. So it can make americium divalent where it really isn't.", "The ground state's moments on americium are the spins alone, without the orbital moments that spin–orbit coupling brings. In trivalent americium, the usual kind, the orbital moment cancels the spin, so americium may really have no moment.", "r²SCAN puts the filled 5f levels of americium too high and the empty ones too low, so the real gap may be much wider than r²SCAN's, as it was by 1.5 to 2 eV in our tests of three dioxides.", "The ground state's two gaps alone don't show whether spin–orbit coupling has inverted the bands.", "With spin–orbit coupling a gap in r²SCAN is usually too narrow, unless the bands are inverted, so it needn't be nearer the real one than the gap without.", "r²SCAN can choose the wrong magnetic order, or give one to a crystal that really has none."], "caution": "Some of these results are doubtful; see the notes after them.", "values": {"refractive_index_at_long_wavelengths": 2.64, "electronic_permittivity": 7.0, "refractive_index_at_589_nm": 3.16, "refractive_index_at_589_nm_by_polarisation": {"along a": 3.22, "along b": 3.15, "along c": 3.12}, "birefringence_at_long_wavelengths": 0.059, "birefringence_at_589_nm": 0.103, "abbe_number": null, "onset_of_direct_absorption_at_1_per_μm_eV": 1.58, "onset_above_band_gap_eV": 0.12, "onset_of_direct_absorption_at_10_per_μm_eV": 1.83, "direct_absorption_at_589_nm_per_μm": 19, "efficiency_of_an_ideal_solar_cell_0.5_μm_thick_by_direct_absorption_percent": 28.3}, "structure": {"cell": {"a": 5.858, "b": 8.18, "c": 5.76}, "sites": [["Am", "4c", 0.0454, 0.25, 0.4855], ["Zr", "4a", 0, 0, 0], ["O", "4c", 0.4768, 0.25, 0.592], ["O", "8d", 0.2131, 0.5497, 0.712]], "relaxed_in": "r²SCAN", "starting_structure": "a guess, made by putting other elements into another crystal's structure, with its cell estimated from like compounds, by learned potentials and a fit to DFT's volumes"}, "ground_state": {"method": "r²SCAN", "program": "dft", "energy_above_hull_meV_per_atom": 0, "magnetic_order": "antiferromagnetic"}, "notes_on_the_results": {"notes": ["Spin–orbit coupling takes much of r²SCAN's gap, so this spectrum, which lacks it, may be far from the real one.", "Every transition is moved up by 0.90 eV, which makes the least direct gap 1.53 eV, as in HSE06. The band gap in HSE06 is 1.46 eV, and without phonons nothing is absorbed between the two.", "The transition across r²SCAN's least direct gap, at Γ, is weak: its Kane energy 2|p|²/m is 0.15 eV, as a mean over polarisations (0.11 along a, 0.15 along b and 0.18 along c). Several states lie at each end, and the Kane energy is summed over those at one end. No transition at that point up to 3.0 eV higher has a mean Kane energy of 1 eV.", "The polarisations' onsets lie close together: their spread, from where one reaches 1 per μm to where all do, is 0.05 eV.", "Up to 9 eV, the mean ε₂, smoothed by 0.1 eV, has peaks of 7.4 at 2.5 eV, 1.8 at 4.5 eV and 6.2 at 7.8 eV.", "Light of 589 nm lies above the direct gap, so the index there is the real part of a complex one, which we haven't tested and which can change fast with the wavelength. The mean index doesn't rise from 656 nm to 486, where it is 3.29 and 2.68, so it has no Abbe number.", "Sunlight (AM1.5G) offers 30.4 mA/cm² above the band gap of 1.46 eV, of which a film 500 nm thick on a mirror, with no reflection at its front, absorbs 26.5 by direct transitions. With only the radiative loss of a perfect absorber with that gap, a film's efficiency would be 28.3%. That is as uncertain as the absorption near the edge.", "The shift exceeds the gap that it corrects, so the strength of the absorption near the edge is uncertain. Where that absorption is strong, the index is uncertain too, even at long wavelengths. In a magnet one shift for all transitions is crude, and those within an ion's own shell, which colour many such crystals, are missing. With Am, spin–orbit coupling could lower the edge by anything from almost nothing to about 1.2 eV, and no value from this spectrum is corrected for that. If p, d or f levels of Am form a band edge, spin–orbit coupling mixes them, which can brighten a weak or forbidden transition, though not one that parity forbids. r²SCAN misplaces the f levels of Am, so the transitions from or to them are unreliable."]}, "run_times": {"this_property": ["HSE06 single point with band energies (20 atoms, 24 k-points, bands at 5 k-points, spin-polarised): 4.3 min on 16 vCPUs (AMD EPYC).", "PBEsol+U single point (20 atoms, 8 k-points, spin-polarised): 21 s on 4 vCPUs (Intel Xeon).", "HSE06 single point (20 atoms, 24 k-points, spin-polarised): 3.1 min on 16 vCPUs (AMD EPYC).", "r²SCAN single point with independent-particle optics, 2 runs (20 atoms, 150 k-points, spin-polarised): 64 s (1 k-point for the optics, 94 empty bands) and 14 min (128 empty bands, k·p interpolation between the k-points) on 16 vCPUs (AMD EPYC).", "Together these used 6.1 vCPU-hours."]}}